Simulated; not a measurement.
{"formula": "SrAlGe3", "space_group": "I4mm", "property": "relaxed structure and formation energy", "method": {"name": "r²SCAN", "program": "dft", "known_error": "On alloys and other crystals with few anions or none in our tests, it missed measured formation enthalpies by 0.05 eV per atom and volumes by 1.5% on average. Its competing phases and elements may have used any of our builds. Put on one zero, their energies agreed within 0.13 meV per atom in nine of ten, but about one magnetic run in fifty ended in another state."}, "notes": ["A learned potential took the relaxation's first steps, and DFT finished it. No distortion of lower symmetry was looked for, except any that an order of spins or orbitals brings, so the crystal may be unstable against one.", "The hull is built from a list of measured and predicted phases of these elements, in the same method. Most of those were relaxed by a learned potential and then loosely by DFT, which in a few left the potential's cell as it was.", "The states at the Fermi level are averaged over about 0.1 eV.", "A label such as Ge1 counts that element's sites, in the structure's order.", "The formation energy is relative to fcc Sr (ferromagnetic in r²SCAN, unlike the real metal; the moments lower that metal by about 8 meV per Sr atom), fcc Al and diamond Ge.", "Our list of phases has no other structure of this formula, so none was compared."], "structure": {"cell": {"a": 4.822, "c": 9.523}, "sites": [["Sr", "2a", 0, 0, 0], ["Al", "2a", 0, 0, 0.3622], ["Ge", "2a", 0, 0, 0.6318], ["Ge", "4b", 0, 0.5, 0.2488]], "relaxed_in": "r²SCAN", "before_relaxation": {"source": "a calculated one from the Alexandria database", "space_group": "Fmm2", "cell": {"a": 6.717, "b": 7.038, "c": 9.595}, "sites": [["Sr", "4a", 0, 0, 0], ["Al", "4a", 0, 0, 0.3615], ["Ge", "4a", 0, 0, 0.631], ["Ge", "8b", 0.25, 0.25, 0.2492]]}}, "values": {"formation_energy_eV_per_atom": -0.284, "energy_above_hull_meV_per_atom": 133, "cohesive_energy_eV_per_atom": 3.69, "band_gap_eV": 0.0, "states_at_fermi_level_per_eV_per_atom": 0.28, "unenhanced_sommerfeld_coefficient_mJ_per_K2_per_mol_of_atoms": 0.65, "density_g_per_cm3": 4.99, "volume_Å3_per_atom": 22.15, "magnetic_order": "none", "dimensions_of_bonding": 3, "is_polar": true, "nearest_neighbours_Å": {"Al–Ge": 2.57, "Sr–Ge": 3.38}, "neighbours": {"Sr": "13 Ge at 3.38 to 3.63 Å and 5 Al (1 at 3.45 and 4 at 3.65 Å)", "Al": "5 Ge (1 at 2.57 and 4 at 2.64 Å) and 5 Sr (1 at 3.45 and 4 at 3.65 Å)", "Ge1": "1 Al at 2.57 Å, 4 Ge at 2.66 Å and 5 Sr (1 at 3.51 and 4 at 3.63 Å)", "Ge2": "2 Al at 2.64 Å, 2 Ge at 2.66 Å and 4 Sr (2 at 3.38 and 2 at 3.40 Å)"}, "lowest_mixture_of_other_formulas": [{"formula": "SrAl2Ge2", "space_group": "P-3m1", "share_of_atoms": 0.5, "formation_energy_eV_per_atom": -0.489, "structure_is_from": "the Materials Project"}, {"formula": "SrGe2", "space_group": "P-3m1", "share_of_atoms": 0.3, "formation_energy_eV_per_atom": -0.572, "structure_is_from": "the Materials Project"}, {"formula": "Ge", "share_of_atoms": 0.2}], "energy_above_that_mixture_meV_per_atom": 133}, "notes_on_the_results": {"notes": ["The crystal's relaxation began in space group Fmm2 with 5 atoms in the primitive cell, and ended within 0.03 Å of the higher symmetry of space group I4mm.", "No moments survive from a start with parallel spins."]}, "run_times": {"relaxation_and_ground_state": ["The learned potential PET-MAD, first guess at the structure, which DFT may not use (5 atoms): 14 s on 4 vCPUs (Intel Xeon).", "r²SCAN single point, 3 runs (5 atoms): from 8 s (288 k-points, light settings) to 18 s (288 k-points, spin-polarised, light settings) on 4 vCPUs, summing to 37 s.", "r²SCAN relaxation, 2 runs (5 atoms, 400 k-points): 18 s (3 steps) and 34 s (7 steps) on 4 vCPUs (Intel Xeon).", "r²SCAN relaxation (5 atoms, 800 k-points, 4 steps): 25 s on 16 vCPUs (Intel Xeon).", "r²SCAN single point with band energies (5 atoms, 400 k-points, bands at 343 k-points): 27 s on 4 vCPUs (Intel Xeon).", "Together these used 15 vCPU-minutes."]}}